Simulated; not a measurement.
{"formula": "LuBiO3", "space_group": "Pnma", "property": "lattice thermal conductivity", "of": {"temperature_K": 300}, "method": {"name": "the phonons' Boltzmann equation with three-phonon, four-phonon and isotope scattering, and wave-like tunnelling between branches, on forces from r²SCAN", "program": "The DFT code, phono3py 4.13 and FourPhonon 1.3, with our own scripts for the force constants", "known_error": "In our test of r²SCAN near 300 K on 44 crystals that are bonded in three dimensions, it lay typically 13% above single crystals' measured values and 50% above polycrystals', and one in ten was off by a factor of 2."}, "notes": ["The crystal is taken as perfectly ordered, and any mixing of its elements on one kind of site, as in a solid solution, would usually lower the conductivity, and greatly if their masses differ widely.", "The conductivity is a mean over directions, for the perfect lattice as it is at 0 K, whether or not that survives to this temperature.", "The force constants were fitted to the forces in 70 randomly displaced supercells, with Born charges found by perturbation theory with r²SCAN.", "The strongest bonds set the cubic forces' share, which says little of a loosely held atom.", "The carriers' medians are weighted by the heat that each mode carries, and that of the free path needn't be the product of the other two. These medians follow whichever modes still carry the heat, so more scattering can raise them.", "Branches are counted from the lowest at each wavevector.", "The phonons' mesh has 315 wavevectors, and a listed mode's share of the heat is that of all its equivalent wavevectors together. The modes nearest Γ also stand for the longer waves that the mesh misses, so their shares, and those of the lowest frequencies, depend on the mesh.", "Tunnelling between branches is in the conductivity, and is left out of the shares of the heat and of the medians.", "The grains' walls are taken to scatter every phonon.", "Wavevectors q are in the reciprocal axes of the conventional cell.", "The vibrations are calculated without spin–orbit coupling, which can shift them with such heavy atoms.", "The remaining notes are on the crystal's structure and ground state.", "With spin–orbit coupling a gap in r²SCAN is usually too narrow, so it needn't be nearer the real one than the gap without."], "structure": {"cell": {"a": 6.122, "b": 8.282, "c": 5.683}, "sites": [["Lu", "4a", 0, 0, 0], ["Bi", "4c", 0.0333, 0.25, 0.4878], ["O", "4c", 0.4538, 0.25, 0.639], ["O", "8d", 0.1828, 0.5635, 0.669]], "relaxed_in": "r²SCAN", "starting_structure": "a calculated one from the Open Quantum Materials Database"}, "values": {"conductivity_W_per_m_K": 4.9, "conductivity_by_axis_W_per_m_K": {"a": 4.7, "b": 4.6, "c": 5.3}, "isotopically_pure_conductivity_W_per_m_K": 4.9, "conductivity_in_100_nm_grains_W_per_m_K": 3.4, "frequency_below_which_heat_is_carried_in_100_nm_grains_cm-1": {"50%": 74, "90%": 189}, "percent_of_heat_by_the_lowest_three_branches_in_100_nm_grains": 41, "lattice_thermal_diffusivity_mm2_per_s": 2.0, "isochoric_heat_capacity_MJ_per_m3_K": 2.45, "heat_carriers": {"median_free_path_nm": 30, "median_speed_km_per_s": 2.0, "median_lifetime_ps": 15, "percent_of_heat_capacity_that_carries_half_the_heat": 0.97}, "frequency_below_which_heat_is_carried_cm-1": {"50%": 47, "90%": 145}, "percent_of_heat_by_frequency_cm-1": {"0 to 25": 12, "25 to 50": 41, "50 to 75": 12, "75 to 100": 9, "100 to 125": 11, "125 to 150": 5, "150 to 175": 2, "175 to 200": 1, "200 to 225": 1, "225 to 250": 1, "over 250": 4}, "percent_of_heat_by_branch": {"1": 17, "2": 20, "3": 21, "4": 2, "5": 2, "6": 2, "7 to 60": 36}, "modes_that_carry_the_most_heat": [{"branch": 3, "at": "q = (0, 0, 1/9)", "equivalent_wavevectors": 2, "frequency_cm-1": 31, "speed_km_per_s": 4.6, "lifetime_ps": 78, "percent_of_heat": 5.0}, {"branch": 3, "at": "q = (0, 1/5, 1/9)", "equivalent_wavevectors": 4, "frequency_cm-1": 47, "speed_km_per_s": 4.0, "lifetime_ps": 31, "percent_of_heat": 3.2}, {"branch": 2, "at": "q = (0, 0, 1/9)", "equivalent_wavevectors": 2, "frequency_cm-1": 18, "speed_km_per_s": 2.7, "lifetime_ps": 140, "percent_of_heat": 2.9}, {"branch": 3, "at": "q = (1/7, 0, 0)", "equivalent_wavevectors": 2, "frequency_cm-1": 37, "speed_km_per_s": 4.5, "lifetime_ps": 35, "percent_of_heat": 2.8}, {"branch": 3, "at": "q = (0, 1/5, 0)", "equivalent_wavevectors": 2, "frequency_cm-1": 35, "speed_km_per_s": 3.9, "lifetime_ps": 40, "percent_of_heat": 2.5}, {"branch": 1, "at": "q = (1/7, 0, 1/9)", "equivalent_wavevectors": 4, "frequency_cm-1": 26, "speed_km_per_s": 2.5, "lifetime_ps": 63, "percent_of_heat": 2.4}, {"branch": 3, "at": "q = (1/7, 0, 1/9)", "equivalent_wavevectors": 4, "frequency_cm-1": 46, "speed_km_per_s": 4.0, "lifetime_ps": 23, "percent_of_heat": 2.4}, {"branch": 2, "at": "q = (1/7, 1/5, 1/9)", "equivalent_wavevectors": 8, "frequency_cm-1": 33, "speed_km_per_s": 2.4, "lifetime_ps": 32, "percent_of_heat": 2.0}], "heat_capacity_weighted_anharmonic_linewidth_percent_of_frequency": 2.4, "cubic_forces_at_classical_thermal_displacements_percent_of_harmonic": 17, "four_phonon_percent_of_heat_carrying_phonons_scattering": 9, "tunnelling_percent_of_conductivity": 7}, "ground_state": {"method": "r²SCAN", "program": "dft", "energy_above_hull_meV_per_atom": 36, "magnetic_order": "none"}, "notes_on_the_results": {"notes": ["The conductivity would be 11% higher without four-phonon scattering, and unchanged in the relaxation-time approximation.", "Our own correction for the longest sound waves, which phono3py's mesh samples poorly, gives 14% of the conductivity.", "Tunnelling isn't calculated again for the mean values without four-phonon scattering, with one isotope of each element and in grains, but is held at 0.36 W/(m K).", "By the fitted force constants, the lowest optical mode at Γ is 60 cm⁻¹, moving the atoms mostly along a, with 67% of its kinetic energy on Bi and 31% on Lu; and the lowest mode of the waves that double the cell, at q = (1/2, 0, 1/2), is 33 cm⁻¹, with 67% of its kinetic energy on Bi and 23% on Lu. Under 40 cm⁻¹ the fit can be off by tens of cm⁻¹, and can hide a weak instability.", "A separate calculation of its harmonic spectrum, by frozen waves, found no imaginary mode at its own wavevectors.", "The remaining notes are on the crystal's structure and ground state.", "Without spin–orbit coupling, a wide gap in r²SCAN of an oxide of Bi is typically within about 10% of the measured edge of absorption."]}, "run_times": {"this_property": ["Drawing of randomly displaced supercells: 2 s on 4 vCPUs (AMD EPYC).", "r²SCAN single point, 64 runs: from 11 s (60 atoms, 6 k-points) to 51 s (100 atoms, 2×2×2 k-mesh) on 16 vCPUs (AMD EPYC), summing to 23 min.", "r²SCAN single point, 10 runs: from 21 s to 36 s (both of those: 60 atoms, 4 k-points) on 4 vCPUs (AMD EPYC), summing to 5.2 min.", "r²SCAN DFPT permittivity and Born charges with their ground state (20 atoms, 36 k-points, further k-points of its own for the field's response): 23 s on 16 vCPUs (AMD EPYC).", "phono3py and FourPhonon, phonon Boltzmann transport with three-phonon scattering and randomly sampled four-phonon processes, after a fit of force constants to given forces (20 atoms, 315 three-phonon q-points): 5.2 min on 16 vCPUs (Intel Xeon).", "Together these used 7.9 vCPU-hours."]}}